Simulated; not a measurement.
{"formula": "Li3N", "space_group": "P6/mmm", "property": "relaxed structure and ground state", "method": {"name": "PBEsol", "program": "dft", "in_general": "The crystal is relaxed with density functional theory in a plane-wave PAW code, using PBEsol, a GGA functional, with spin. DFT starts from a learned potential's guess (PET-MAD or PET-OMat) where that lies near the starting structure, and from the starting structure too where the guess goes far. A few collinear magnetic orders are tried wherever a moment survives, and the relaxation keeps the starting symmetry unless such an order lowers it. All this is at 0 K, for perfectly ordered crystals, without zero-point energy, spin–orbit coupling, a Hubbard U or long-range dispersion forces."}, "values": {"volume_Å3_per_atom": 10.83, "density_g_per_cm3": 1.33, "formation_energy_eV_per_atom": -0.406, "band_gap_eV": 1.09, "least_direct_gap_eV": 1.29, "magnetic_order": "none"}, "structure": {"cell": {"a": 3.607, "c": 3.844}, "sites": [["Li", "1a", 0, 0, 0], ["Li", "2d", "1/3", "2/3", 0.5], ["N", "1b", 0, 0, 0.5]], "relaxed_in": "PBEsol", "starting_structure": "a measured one from the Crystallography Open Database", "before_relaxation": {"space_group": "P6/mmm", "cell": {"a": 3.677, "c": 3.88}, "sites": [["Li", "1a", 0, 0, 0], ["Li", "2d", "1/3", "2/3", 0.5], ["N", "1b", 0, 0, 0.5]]}}, "measured": ["Measured at an unlisted temperature: a = 3.677 Å and c = 3.880 Å (Cabana et al., Inorganic Chemistry, 2004; COD 4311893). The relaxed volume is 4.7% smaller."], "notes_on_the_results": {"notes": ["Relaxed Li₃N: space group P6/mmm, 4 atoms in the primitive cell, 10.83 Å³ per atom, 1.33 g/cm³", "Neighbours: Li1 has 2 N at 1.92 Å (180° apart). Li2 has 3 Li at 2.08 Å and 3 N at 2.08 Å. N has 8 Li (2 at 1.92 and 6 at 2.08 Å) [NLi₈ hexagonal bipyramid].", "Formation energy: −0.406 eV per atom, from bcc Li (space group Im-3m) and N₂ molecules.", "Magnetism: no moments survive from a start with parallel spins.", "Band gap (PBEsol): 1.09 eV, indirect, from A to Γ. The least direct gap is 1.29 eV, at Γ."]}, "run_times": {"this_calculation": ["PBEsol single point, 2 runs (4 atoms): 1 s (10×10×10 k-mesh) and 2 s (294 k-points, spin-polarised) on 4 vCPUs (AMD EPYC).", "PBEsol relaxation (4 atoms, 294 k-points, 4 steps): 4 s on 4 vCPUs (AMD EPYC).", "PBEsol single point with band energies, 3 runs (4 atoms, 294 k-points): from 1 s (bands at 128 k-points) to 2 s (bands at 9 k-points) on 4 vCPUs (AMD EPYC), summing to 4 s.", "Together these used 44 vCPU-seconds."]}}